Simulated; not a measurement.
{"formula": "Ag4SF", "space_group": "P-1", "property": "spin–orbit splittings at the band edges", "method": {"name": "r²SCAN with spin–orbit coupling", "program": "dft", "known_error": "In our tests on 11 semiconductors with no atom heavier than tellurium, r²SCAN's split-off energies were typically 5% under the measured ones (in Carrier and Wei, arXiv:cond-mat/0403409), while its gaps are usually too narrow, and its spin splittings have had only one test against measurement (Sakano et al., arXiv:1205.3005)."}, "notes": ["The bands, and so the gap, were made self-consistent with spin–orbit coupling, with no atom moved.", "The crystal has an inversion, which with time reversal keeps every level twofold, so no band's spins are split.", "Coordinates of k are in the reciprocal axes of the conventional cell.", "The remaining notes are on the crystal's structure and ground state.", "r²SCAN puts Cu's and Ag's filled d levels too high, so such a compound's gap is typically 0.6 to 1.1 eV too narrow, and can close."], "structure": {"cell": {"a": 6.094, "b": 6.18, "c": 6.79, "alpha": 64.32, "beta": 73.22, "gamma": 63.03}, "sites": [["Ag", "2i", 0.0236, 0.2287, 0.1114], ["Ag", "2i", 0.0691, 0.2339, 0.6889], ["Ag", "2i", 0.3118, 0.8361, 0.4829], ["Ag", "2i", 0.3629, 0.7828, 0.0147], ["S", "2i", 0.2783, 0.3002, 0.2865], ["F", "2i", 0.3477, 0.4232, 0.7201]], "relaxed_in": "r²SCAN", "starting_structure": "a calculated one from the Alexandria database"}, "values": {"r²SCAN_gap_without_the_coupling_eV": 0.16, "r²SCAN_gap_with_the_coupling_eV": 0.16, "valence_top_at": "zone-boundary point k = (0, 0.5, 0)", "conduction_bottom_at": "zone-boundary point k = (0, 0.5, 0.5)", "valence_spin_splitting_meV": 0, "valence_spin_splitting_coefficient_α_eV_Å": 0, "conduction_spin_splitting_meV": 0, "conduction_spin_splitting_coefficient_α_eV_Å": 0}, "ground_state": {"method": "r²SCAN", "program": "dft", "energy_above_hull_meV_per_atom": 29, "magnetic_order": "none"}, "notes_on_the_results": {"notes": ["Without the coupling, neither edge is a threefold level that lies clear of the other bands, so no split-off energy is given."]}, "run_times": {"this_property": ["r²SCAN+SOC single point with band energies (12 atoms, 80 k-points, with a search for the band edges over many further k-points): 30 s on 16 vCPUs (AMD EPYC)."]}}